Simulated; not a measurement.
{"material": "Pm-3m YAg(110) on Pm-3m FeRh(110)", "family": "joints between two conductors", "design": {"substrate": "FeRh", "film": "YAg", "fit": 1}, "method": "One abrupt interface between two stoichiometric slabs in vacuum, at 0 K, with the film strained to the substrate. Indices are on the axes of each space group's standard setting. Each crystal was relaxed beforehand in r²SCAN+rVV10 in VASP. The learned potential PET-MAD ranked its faces and endings, and with D3 chose the arrangement, and but for magnetic metals and some other magnets set the film's thinning and inner displacements and each slab's far face, which DFT holds as they are. r²SCAN+rVV10 in our DFT code (PAW, 480 eV, dipole correction) relaxed up to 6 Å on each side of the interface, and the same atoms of each slab alone, for up to three pairs of endings. The values are those of the pair with the highest work of separation less the cost of its two cuts, which is the potential's less what the bare slabs gain in DFT.", "check_against_measurements": {"summary": "The works were compared with published values for 30 pairs. The 6 pairs of solid elements, whose values rest on estimated surface energies, were 0.27 J/m² off (root mean square), but the 24 of a metal on a carbide, nitride or boride, mostly measured as liquid drops and then raised by 28% (the median by which the solid metals' calculated surface energies exceed their liquids' measured surface tensions), were 1.3 J/m² too high on average, and their differences hardly beat predicting none (1.15 against 1.26 J/m²). The work functions of 41 faces, nearly all of elements, were 0.31 eV off, and 0.11 eV too low on average. Works between other compounds, and the distance, are unchecked. About a fifth of the library was added after this comparison: most of its magnets, ordered alloys and semimetals, every crystal of over 24 atoms, and those with Pr, Nd or a noble gas.", "properties": {"work of separation": {"bar": "missed, with an error in a change of 1.18 J/m², against a bar of 0.45 and 1.44 for predicting no change", "least_change_taken_as_resolved": "1.45 J/m²"}, "contact potential": {"bar": "missed, with an error in a change of 0.41 eV, against a bar of 0.30 and 0.82 for predicting no change", "least_change_taken_as_resolved": "0.45 eV"}}}, "warnings": ["r²SCAN often makes a magnetic metal's moments too large, as it may FeRh's.", "Nothing tests how far the two crystals would react in time, or whether this interface could be grown. Other faces, endings or oxygen contents can give very different values."], "substrate": {"formula": "FeRh", "space_group": "Pm-3m", "lattice_lengths_A": [2.984, 2.984, 2.984], "face": "(110)", "cells_in_the_ending": 1, "outer_planes_before_relaxing": "FeRh, FeRh at 2.1 Å", "on_the_relaxed_bare_face": "each element's outermost atom lies at a depth of 0.0 Å for Fe and 0.2 Å for Rh", "bare_work_function_eV": 4.87}, "film": {"formula": "YAg", "space_group": "Pm-3m", "lattice_lengths_A": [3.61, 3.61, 3.61], "face": "(110)", "cells_in_the_ending": 1, "outer_planes_before_relaxing": "YAg, YAg at 2.6 Å", "on_the_relaxed_bare_face": "each element's outermost atom lies at a depth of 0.0 Å for Y and 0.2 Å for Ag", "note": "The lattice lengths are the unstrained crystal's, and the bare levels the strained film's.", "bare_work_function_eV": 3.4}, "fit": "2 cells of YAg(110) on 3 of FeRh(110), with [1-10] along [1-11], in 37.8 Å² and 56 atoms; the film is strained by +1.2% and +1.2% in the plane and −1.0% along its normal", "values": {"work_of_separation_J_per_m2": 3.16, "shortest_distance_across_A": 2.57, "contact_potential_eV": -1.47}, "standard_errors": {}, "definitions": {"work_of_separation_J_per_m2": "The energy to part the interface into two relaxed slabs, with the film still strained.", "shortest_distance_across_A": "The shortest distance between an atom of the substrate and one of the film.", "contact_potential_eV": "The film's work function less the substrate's, on the bare faces that join."}, "search": ["the learned potential PET-MAD, with D3's dispersion, relaxed 32 placings, and has a work of separation of 3.08 J/m² for this one", "FeRh ends, before relaxing and in one cell of its face, in FeRh, FeRh at 2.1 Å", "YAg ends, before relaxing and in one cell of its face, in YAg, YAg at 2.6 Å", "the potential has no spin, and was given V in place of Fe", "in the search, magnetic FeRh kept its bulk's structure throughout"], "other_endings": [], "bonding": "shortest distance across 2.57 Å (Y–Rh, the film's atom first); contacts within 1.17 times their covalent radii and 0.7 Å of both atoms' shortest: Y–Rh 7.9 per nm² at 2.57–3.13 Å, Ag–Rh 5.3 per nm² at 2.75–2.76 Å, Y–Fe 5.3 per nm² at 2.84 Å, Ag–Fe 10.6 per nm² at 2.87–2.90 Å", "magnetism": ["bulk FeRh is ferromagnetic, with 3.4 µB on Fe and 1.1 µB on Rh and 4.4 µB for each formula unit, which came lowest from 4 collinear starts in VASP's r²SCAN before it was relaxed, by 55 meV for each magnetic atom; longer and non-collinear orders weren't tried, and the real crystal's may differ", "in our DFT code's spheres, which differ from VASP's, its magnetic atoms nearest the interface have 3.2 to 3.4 µB on Fe, against 3.5 µB on Fe at the bare face; inside the slab they have 3.4 µB on Fe", "with spins started as in the bulk, the joined cell has 77.1 µB, and its parts 78.3"], "moments_of_the_structures_atoms_bohr_magnetons": [3.45, 1.02, 3.44, 1.09, 3.43, 1.09, 3.43, 1.09, 3.42, 1.05, 3.23, 0.86, 3.45, 1.02, 3.44, 1.09, 3.42, 1.09, 3.43, 1.09, 3.39, 1.05, 3.23, 0.86, 3.45, 1.02, 3.44, 1.09, 3.42, 1.09, 3.42, 1.1, 3.39, 1.05, 3.36, 0.7, 0.06, 0.0, 0.0, 0.0, -0.01, -0.0, 0.0, -0.0, -0.08, -0.01, 0.07, 0.0, -0.0, 0.0, -0.02, -0.0, 0.0, -0.0, -0.2, -0.01], "structure": {"cell_A": [[2.984, 4.221, 0.0], [-5.969, 4.221, 0.0], [0.0, 0.0, 38.4]], "symbols": "Fe Rh Fe Rh Fe Rh Fe Rh Fe Rh Fe Rh Fe Rh Fe Rh Fe Rh Fe Rh Fe Rh Fe Rh Fe Rh Fe Rh Fe Rh Fe Rh Fe Rh Fe Rh Y Ag Y Ag Y Ag Y Ag Y Ag Y Ag Y Ag Y Ag Y Ag Y Ag", "substrate_atoms": 36, "positions_from_the_learned_potential_A": [[-2.98, 6.33, 7.62], [-1.49, 4.22, 7.62], [-2.98, 4.22, 9.73], [-1.49, 6.33, 9.73], [-2.98, 6.33, 11.84], [-1.49, 4.22, 11.84], [-2.98, 4.22, 13.95], [-1.49, 6.33, 13.95], [-2.98, 6.33, 16.06], [-1.49, 4.22, 16.06], [-2.98, 4.22, 18.17], [-1.49, 6.33, 18.17], [-0.0, 2.11, 7.62], [-4.48, 4.22, 7.62], [0.0, 0.0, 9.73], [1.49, 2.11, 9.73], [-0.0, 2.11, 11.84], [-4.48, 4.22, 11.84], [0.0, 0.0, 13.95], [1.49, 2.11, 13.95], [-0.0, 2.11, 16.06], [-4.48, 4.22, 16.06], [0.0, 0.0, 18.17], [1.49, 2.11, 18.17], [-2.98, 2.11, 7.62], [1.49, 4.22, 7.62], [-0.0, 4.22, 9.73], [-1.49, 2.11, 9.73], [-2.98, 2.11, 11.84], [1.49, 4.22, 11.84], [-0.0, 4.22, 13.95], [-1.49, 2.11, 13.95], [-2.98, 2.11, 16.06], [1.49, 4.22, 16.06], [-0.0, 4.22, 18.17], [-1.49, 2.11, 18.17], [-1.52, 2.07, 30.78], [-1.52, 5.24, 30.6], [-0.02, 4.18, 28.25], [-3.01, 3.13, 28.35], [-1.52, 2.07, 25.74], [-1.52, 5.24, 25.74], [-0.02, 4.18, 23.24], [-3.04, 3.13, 23.23], [-1.5, 2.09, 20.71], [-1.52, 5.18, 20.71], [-4.5, 4.18, 30.78], [1.47, 3.13, 30.6], [-3.01, 6.29, 28.25], [-0.03, 1.02, 28.35], [-4.5, 4.18, 25.74], [1.47, 3.13, 25.74], [-3.01, 6.3, 23.21], [-0.0, 1.0, 23.22], [-4.48, 4.19, 20.68], [1.5, 3.23, 20.71]], "relaxed_positions_A": [[-2.98, 6.33, 7.62], [-1.49, 4.22, 7.62], [-2.98, 4.22, 9.73], [-1.49, 6.33, 9.73], [-2.98, 6.33, 11.84], [-1.49, 4.22, 11.84], [-2.99, 4.22, 13.95], [-1.5, 6.33, 13.94], [-2.98, 6.32, 16.11], [-1.48, 4.22, 16.03], [-2.84, 4.27, 18.21], [-1.43, 6.42, 18.14], [0.0, 2.11, 7.62], [-4.48, 4.22, 7.62], [0.0, 0.0, 9.73], [1.49, 2.11, 9.73], [0.0, 2.11, 11.84], [-4.48, 4.22, 11.84], [0.0, -0.0, 13.95], [1.5, 2.1, 13.94], [0.04, 2.1, 16.02], [-4.48, 4.21, 16.06], [-0.14, -0.06, 18.2], [1.43, 2.0, 18.14], [-2.98, 2.11, 7.62], [1.49, 4.22, 7.62], [0.0, 4.22, 9.73], [-1.49, 2.11, 9.73], [-2.98, 2.11, 11.84], [1.49, 4.22, 11.84], [-0.0, 4.22, 13.94], [-1.49, 2.11, 13.93], [-3.03, 2.11, 16.02], [1.47, 4.21, 16.02], [0.0, 4.21, 18.32], [-1.49, 2.11, 17.94], [-1.5, 2.09, 30.59], [-1.51, 5.25, 30.41], [-0.01, 4.19, 28.06], [-3.0, 3.14, 28.17], [-1.5, 2.08, 25.56], [-1.5, 5.25, 25.56], [-0.01, 4.19, 23.07], [-3.0, 3.15, 23.06], [-1.5, 2.09, 20.51], [-1.52, 5.18, 20.59], [-4.49, 4.2, 30.59], [1.48, 3.14, 30.41], [-3.0, 6.3, 28.06], [-0.02, 1.03, 28.17], [-4.49, 4.19, 25.56], [1.48, 3.14, 25.56], [-3.0, 6.3, 23.07], [-0.02, 1.0, 23.05], [-4.48, 4.2, 20.52], [1.51, 3.23, 20.6]], "largest_force_eV_per_A": 0.075}, "notes_on_the_results": {"warnings": ["Real FeRh is ferromagnetic only above about 370 K, and an antiferromagnet below that (Barton et al., Sci. Rep. 7, 44397)."]}, "run_times": ["structure search with the learned potential PET-MAD and D3 (56 atoms): 64 s on 16 vCPUs (Intel Xeon).", "r²SCAN+rVV10 relaxation of a slab in our DFT code, 3 runs (20 to 56 atoms): 24 to 587 s each on 16 vCPUs (AMD EPYC, Intel Xeon).", "r²SCAN+rVV10 single point of a slab in our DFT code, 3 runs (20 to 56 atoms): 14 to 595 s each on 16 vCPUs (AMD EPYC, Intel Xeon)."]}